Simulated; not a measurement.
{"series": "Adatoms on one layer of pseudomorphic Ir on Rh(111)", "what_changes": "the adatom", "about": "These values are gathered from the members' own records, and the series may have further members that aren't given here. A pair of members is compared in the methods that have both. The methods disagree on it if two put it in opposite orders, each by more than any stated margin, and it's otherwise too close to tell if one is within that margin. Signs are counted likewise. A percentage is null where the mean size is within the margin. Agreement between methods doesn't show that they're right.", "quantities": [{"quantity": "barrier for hopping, in the easiest direction, in eV", "methods_and_checks": ["Plane-wave PAW in the DFT code. Sites and paths were searched on a learned potential that was corrected to each member's first method, and were converged in every semilocal one, while any hybrid's values are single points. A barrier for hopping is the highest saddle on the lowest route that was found from the adatom's lowest site to a copy of it, less that site's energy. On flat faces, mostly of metals, r²SCAN+rVV10's barriers have a median error of 26% against 87 measurements, which misses our mark of 20%. No strained, capped, alloyed or partly covered metal was among them."], "members": [{"member": "Co", "note": "Its own record lists a doubt.", "PBEsol": 0.259, "r²SCAN+rVV10": 0.19, "RPBE": 0.194}, {"member": "Cu", "note": "Its own record lists a doubt.", "PBEsol": 0.154, "r²SCAN+rVV10": 0.159, "RPBE": 0.132}, {"member": "Mo", "note": "Its own record lists a doubt.", "PBEsol": 0.535, "r²SCAN+rVV10": 0.533, "RPBE": 0.52}, {"member": "Ru", "note": "Its own record lists a doubt.", "PBEsol": 0.324, "r²SCAN+rVV10": 0.234, "RPBE": 0.285}, {"member": "Rh", "note": "Its own record lists a doubt.", "PBEsol": 0.236, "r²SCAN+rVV10": 0.25, "RPBE": 0.217}, {"member": "W", "note": "Its own record lists a doubt.", "PBEsol": 0.6, "r²SCAN+rVV10": 0.596, "RPBE": 0.579}, {"member": "Ir", "note": "Its own record lists a doubt.", "PBEsol": 0.357, "r²SCAN+rVV10": 0.321, "RPBE": 0.365}], "agreement": {"margin": 0.02, "all methods": {"on_each_member's_sign": {"agree": 7, "disagree": 0}, "on_each_pair's_order": {"agree": 19, "disagree": 1, "too_close_to_tell": 1}}, "r²SCAN+rVV10 against PBEsol": {"on_each_member's_sign": {"agree": 7, "disagree": 0}, "on_each_pair's_order": {"agree": 19, "disagree": 1, "too_close_to_tell": 1}, "mean_difference": -0.026, "mean_absolute_difference_as_percent_of_the_mean_size": 8.9, "mean_absolute_difference_in_changes_between_members_as_percent_of_their_mean_size": 24.3}, "RPBE against PBEsol": {"on_each_member's_sign": {"agree": 7, "disagree": 0}, "on_each_pair's_order": {"agree": 20, "disagree": 1}, "mean_difference": -0.0247, "mean_absolute_difference_as_percent_of_the_mean_size": 7.7, "mean_absolute_difference_in_changes_between_members_as_percent_of_their_mean_size": 13.3}}}, {"quantity": "adsorption energy, in eV", "methods_and_checks": ["Plane-wave PAW in the DFT code. Sites and paths were searched on a learned potential that was corrected to each member's first method, and were converged in every semilocal one, while any hybrid's values are single points. An adsorption energy is from the clean slab and the free atom, and is negative where the atom binds. Against 26 measured adsorption energies of metal atoms, nearly all on metals, r²SCAN+rVV10's median error is 26% (0.53 eV; always guessing the measured median gives 15%), and it binds too strongly in 21. That misses our mark of 10%."], "members": [{"member": "Co", "note": "Its own record lists a doubt.", "PBEsol": -4.635, "r²SCAN+rVV10": -4.083, "RPBE": -3.493}, {"member": "Cu", "note": "Its own record lists a doubt.", "PBEsol": -3.542, "r²SCAN+rVV10": -3.646, "RPBE": -2.76}, {"member": "Mo", "note": "Its own record lists a doubt.", "PBEsol": -5.894, "r²SCAN+rVV10": -4.952, "RPBE": -4.791}, {"member": "Ru", "note": "Its own record lists a doubt.", "PBEsol": -5.696, "r²SCAN+rVV10": -5.011, "RPBE": -4.436}, {"member": "Rh", "note": "Its own record lists a doubt.", "PBEsol": -5.309, "r²SCAN+rVV10": -4.584, "RPBE": -4.07}, {"member": "W", "note": "Its own record lists a doubt.", "PBEsol": -7.434, "r²SCAN+rVV10": -6.751, "RPBE": -6.318}, {"member": "Ir", "note": "Its own record lists a doubt.", "PBEsol": -6.114, "r²SCAN+rVV10": -5.436, "RPBE": -4.829}], "agreement": {"margin": 0.02, "all methods": {"on_each_member's_sign": {"agree": 7, "disagree": 0}, "on_each_pair's_order": {"agree": 20, "disagree": 1}}, "r²SCAN+rVV10 against PBEsol": {"on_each_member's_sign": {"agree": 7, "disagree": 0}, "on_each_pair's_order": {"agree": 20, "disagree": 1}, "mean_difference": 0.594, "mean_absolute_difference_as_percent_of_the_mean_size": 11.3, "mean_absolute_difference_in_changes_between_members_as_percent_of_their_mean_size": 22.9}, "RPBE against PBEsol": {"on_each_member's_sign": {"agree": 7, "disagree": 0}, "on_each_pair's_order": {"agree": 21, "disagree": 0}, "mean_difference": 1.13, "mean_absolute_difference_as_percent_of_the_mean_size": 20.5, "mean_absolute_difference_in_changes_between_members_as_percent_of_their_mean_size": 12.8}}}]}